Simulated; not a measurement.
{"formula": "Cs2HAsO4·2H2O", "space_group": "P2_1/c", "property": "relaxed structure and formation energy", "method": {"name": "r²SCAN", "program": "dft", "known_error": "On oxides and halides in our tests, it missed measured formation enthalpies by 0.07 eV per atom and volumes by 1% on average. Its competing phases and elements may have used any of our builds. Put on one zero, their energies agreed within 0.13 meV per atom in nine of ten, but about one magnetic run in fifty ended in another state."}, "notes": ["The hull is built from a list of measured and predicted phases of these elements, in the same method. Most of those were relaxed by a learned potential and then loosely by DFT, which in a few left the potential's cell as it was.", "The formation energy leaves out zero-point energy, which matters with so much hydrogen.", "A label such as Cs1 counts that element's sites, in the structure's order.", "The formation energy is relative to bcc Cs, H₂ molecules, black As (not its usual form) and O₂ molecules.", "Our list of phases has no other structure of this formula, so none was compared.", "The gap in r²SCAN is typically 20 to 30% too narrow, by our tests."], "structure": {"cell": {"a": 7.787, "b": 14.315, "c": 8.196, "beta": 118.1}, "sites": [["Cs", "4e", 0.2409, 0.2322, 0.2448], ["Cs", "4e", 0.2491, 0.5803, 0.7528], ["H", "4e", 0.1481, 0.0791, 0.454], ["H", "4e", 0.1829, 0.0264, 0.8792], ["H", "4e", 0.2758, 0.7359, 0.4866], ["H", "4e", 0.3212, 0.0287, 0.6223], ["H", "4e", 0.3544, 0.0772, 0.0488], ["As", "4e", 0.2463, 0.6405, 0.2398], ["O", "4e", 0.0744, 0.5763, 0.2558], ["O", "4e", 0.1481, 0.7174, 0.0647], ["O", "4e", 0.2167, 0.0831, 0.9562], ["O", "4e", 0.2856, 0.0861, 0.5472], ["O", "4e", 0.3672, 0.7058, 0.4452], ["O", "4e", 0.4247, 0.5768, 0.2355]], "relaxed_in": "r²SCAN", "before_relaxation": {"source": "a measured one from the Crystallography Open Database", "space_group": "P2_1/c", "cell": {"a": 7.702, "b": 14.326, "c": 8.132, "beta": 117.74}, "sites": [["Cs", "4e", 0.2418, 0.2318, 0.2461], ["Cs", "4e", 0.2485, 0.5799, 0.7526], ["H", "4e", 0.173, 0.089, 0.458], ["H", "4e", 0.183, 0.0406, 0.874], ["H", "4e", 0.279, 0.7301, 0.468], ["H", "4e", 0.324, 0.0447, 0.634], ["H", "4e", 0.3315, 0.092, 0.041], ["As", "4e", 0.2466, 0.6414, 0.241], ["O", "4e", 0.0732, 0.5773, 0.2572], ["O", "4e", 0.1466, 0.7176, 0.0648], ["O", "4e", 0.2157, 0.0841, 0.9535], ["O", "4e", 0.2871, 0.0868, 0.5508], ["O", "4e", 0.366, 0.7068, 0.4439], ["O", "4e", 0.4259, 0.5783, 0.2342]]}}, "values": {"formation_energy_eV_per_atom": -1.438, "energy_above_hull_meV_per_atom": 0, "cohesive_energy_eV_per_atom": 3.79, "band_gap_eV": 4.93, "gap_is_direct": false, "least_direct_gap_eV": 4.95, "density_g_per_cm3": 3.64, "volume_Å3_per_atom": 14.39, "magnetic_order": "none", "dimensions_of_bonding": 3, "is_polar": false, "nearest_neighbours_Å": {"H–O": 0.98, "As–O": 1.68, "Cs–O": 2.98}, "neighbours": {"Cs1": "8 O at 2.98 to 3.37 Å [2 more O at 4.01 to 4.04 Å]", "Cs2": "12 O at 3.20 to 3.64 Å", "H1, H2, H4 and H5": "1 O at 0.98 to 0.99 Å, facing 1 O at 1.76 to 1.79 Å (O–H···O 162 to 166°)", "H3": "1 O at 1.02 Å, facing 1 O at 1.56 Å (O–H···O 176°)", "As": "4 O (3 at 1.68 and 1 at 1.76 Å) [AsO₄ tetrahedron, angles 104 to 114°]", "O1 and O6": "1 As at 1.68 Å and 3 Cs at 3.32 to 3.64 Å", "O2": "1 H at 1.56 Å (bonded to another atom), 1 As at 1.68 Å and 3 Cs (1 at 2.98, 1 at 3.20 and 1 at 3.59 Å)", "O3 and O4": "2 H at 0.98 to 0.99 Å (106 to 107° apart) and 4 Cs at 3.12 to 3.31 Å", "O5": "1 H at 1.02 Å, 1 As at 1.76 Å and 3 Cs (1 at 3.04, 1 at 3.37 and 1 at 3.55 Å)"}, "shortest_distances_of_other_pairs_Å": {"Cs–As": 4.0}, "lowest_mixture_of_other_formulas": [{"formula": "CsOH·3H2O", "space_group": "P2_1/c", "share_of_atoms": 0.514, "formation_energy_eV_per_atom": -1.189, "structure_is_from": "the Materials Project"}, {"formula": "Cs5As3O10", "space_group": "P2_12_12_1", "share_of_atoms": 0.257, "formation_energy_eV_per_atom": -1.785, "structure_is_by_analogy": true}, {"formula": "CsH2AsO4", "space_group": "Fdd2", "share_of_atoms": 0.229, "formation_energy_eV_per_atom": -1.471, "structure_is_from": "the Materials Project"}], "energy_above_that_mixture_meV_per_atom": -31}, "measured": ["Measured at 100 K: a = 7.702 Å, b = 14.326 Å, c = 8.132 Å and β = 117.74° (Stöger and Weil, Acta Crystallographica C, 2013; COD 2019422). The relaxed volume is 1.5% larger. In the measured cell, the relaxed fractional coordinates put every atom but H within 0.03 Å of its measured place, and every H within 0.27 Å. A measured place of H is often rough, above all where it was found with X-rays, which hardly see H and put it too near the atom that it is bonded to.", "Measured: volume 14.18 Å³/atom (100 K, diffraction)."], "notes_on_the_results": {"notes": ["DFT reaches this structure both by itself and after a learned potential has taken the relaxation's first steps. No distortion of lower symmetry was looked for, except any that an order of spins or orbitals brings, so the crystal may be unstable against one.", "The relaxed crystal is itself among the listed phases, one from the Materials Project, and the Materials Project or the COD lists a sample in its space group.", "No moments survive from a start with parallel spins.", "The band gap is indirect, from a point near k = (0.35, 0, −0.31) to Γ. The least direct gap lies at Γ. Here k is in the reciprocal axes of the conventional cell."]}, "run_times": {"relaxation_and_ground_state": ["The learned potential PET-MAD, first guess at the structure, which DFT may not use (56 atoms): 22 s on 4 vCPUs (AMD EPYC).", "r²SCAN single point, 3 runs (56 atoms): from 17 s to 27 s (both of those: 18 k-points, spin-polarised) on 16 vCPUs (AMD EPYC), summing to 66 s.", "r²SCAN relaxation, 2 runs (56 atoms): 24 s (8 k-points, 11 steps) and 30 s (18 k-points, 7 steps) on 16 vCPUs (AMD EPYC).", "r²SCAN single point with band energies, 2 runs (56 atoms, 20 k-points): 20 s (bands at 15 k-points) and 37 s (bands at 49 k-points) on 16 vCPUs (AMD EPYC).", "Together these used 49 vCPU-minutes."]}}